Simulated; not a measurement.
{"formula": "Y3Au2In3", "space_group": "P-62m", "property": "Bader charges", "method": {"name": "r²SCAN, with Bader's analysis of the density", "program": "our DFT code", "known_error": "In our tests on over 100 crystals, our DFT code's and VASP's mean charges of an element differed by 0.01 e in the median, and by about 0.3 e at most, in perchlorates, where our DFT code's match a calculation with all the electrons."}, "notes": ["A Bader charge is not an oxidation state: in a salt it's usually smaller, and in an alloy it also counts how the atoms share the space.", "Our own script averages the atoms' charges, and gives any maximum of the density on a bond between two like atoms of a non-metal or metalloid to those atoms.", "Electrons between the atoms, as in an electride, count as an atom's unless the density has a maximum there.", "The values leave out spin–orbit coupling."], "values": {"mean_charges_e": {"Y": 1.69, "Au": -1.7, "In": -0.55}, "mean_basin_volumes_Å3": {"Y": 16.1, "Au": 29.1, "In": 29.2}}, "structure": {"cell": {"a": 7.743, "c": 3.738}, "sites": [["Y", "3f", 0.4113, 0, 0], ["Au", "2d", "1/3", "2/3", 0.5], ["In", "3g", 0.7678, 0, 0.5]], "relaxed_in": "r²SCAN", "starting_structure": "a calculated one from the Alexandria database"}, "ground_state": {"method": "r²SCAN", "program": "our DFT code", "energy_above_hull_meV_per_atom": 17, "magnetic_order": "none"}, "run_times": {"this_property": ["Our DFT code, r²SCAN single point with Bader charges (8 atoms, 637 k-points): 23 s on 4 vCPUs (AMD EPYC)."]}}